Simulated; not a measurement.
{"formula": "C13H13N5O6", "space_group": "P-1", "property": "refractive index and optical absorption", "method": {"name": "r²SCAN+rVV10 by independent particles, moved to HSE06's gap, without excitons, local fields, phonons or spin–orbit coupling", "program": "dft", "known_error": "In our tests on three crystals of molecules or rare-gas atoms the refractive index was 6 to 9% too high, partly because their relaxed cells are denser than the measured ones."}, "notes": ["Local fields, which are strong in a molecule or a molecular ion, would lower the index most along its bonds, and can halve the birefringence, though they hardly changed a carbonate's.", "The onsets rest on HSE06's gap, which is too narrow in such crystals, and leave out excitons, which lower a real edge and so take back much of that error, or reverse it. In our two tests, that gap lay 0.3 and 0.4 eV above the measured edge of absorption.", "Coordinates of k are in the reciprocal axes of the conventional cell.", "The remaining notes are on the crystal's structure and ground state.", "In a crystal of molecules, the gap in r²SCAN+rVV10 was typically 35 to 45% narrower than by G₀W₀ in our tests."], "values": {"refractive_index_at_long_wavelengths": 1.82, "electronic_permittivity": 3.34, "refractive_index_at_589_nm": 1.92, "refractive_index_at_589_nm_by_polarisation": {"at 31° from a": 1.62, "at 37° from c": 1.83, "at 52° from b": 2.31}, "birefringence_at_long_wavelengths": 0.498, "birefringence_at_589_nm": 0.69, "abbe_number": 8.2, "onset_of_direct_absorption_at_1_per_μm_eV": 3.12, "onset_above_band_gap_eV": 0.05, "onset_of_direct_absorption_at_10_per_μm_eV": 3.12, "direct_absorption_at_589_nm_per_μm": 0, "efficiency_of_an_ideal_solar_cell_0.5_μm_thick_by_direct_absorption_percent": 2.7}, "structure": {"cell": {"a": 8.046, "b": 8.952, "c": 10.611, "alpha": 103.08, "beta": 103.76, "gamma": 101.44}, "sites": [["C", "2i", 0.0668, 0.313, 0.0098], ["C", "2i", 0.0735, 0.1529, 0.7944], ["C", "2i", 0.0713, 0.9627, 0.206], ["C", "2i", 0.0802, 0.8048, 0.9933], ["C", "2i", 0.0996, 0.5016, 0.2309], ["C", "2i", 0.1411, 0.2895, 0.9014], ["C", "2i", 0.1478, 0.9413, 0.1007], ["C", "2i", 0.1749, 0.7179, 0.4374], ["C", "2i", 0.2694, 0.6724, 0.5578], ["C", "2i", 0.2999, 0.5228, 0.545], ["C", "2i", 0.3244, 0.7792, 0.6856], ["C", "2i", 0.3834, 0.4834, 0.6584], ["C", "2i", 0.4363, 0.5948, 0.7832], ["H", "2i", 0.0321, 0.6824, 0.4235], ["H", "2i", 0.1293, 0.1348, 0.7106], ["H", "2i", 0.1373, 0.7874, 0.9107], ["H", "2i", 0.2139, 0.847, 0.4572], ["H", "2i", 0.2519, 0.3817, 0.9025], ["H", "2i", 0.2468, 0.5296, 0.1002], ["H", "2i", 0.2591, 0.0331, 0.1029], ["H", "2i", 0.2587, 0.4355, 0.4467], ["H", "2i", 0.3102, 0.7042, 0.288], ["H", "2i", 0.3088, 0.8986, 0.7056], ["H", "2i", 0.4064, 0.3668, 0.6504], ["H", "2i", 0.4464, 0.818, 0.8882], ["H", "2i", 0.5002, 0.5751, 0.8772], ["O", "2i", 0.0239, 0.5744, 0.7411], ["O", "2i", 0.0763, 0.1236, 0.4103], ["O", "2i", 0.2707, 0.2072, 0.3134], ["O", "2i", 0.4299, 0.6606, 0.0741], ["O", "2i", 0.4611, 0.0963, 0.9221], ["O", "2i", 0.497, 0.1486, 0.7387], ["N", "2i", 0.1443, 0.4522, 0.1126], ["N", "2i", 0.1434, 0.1065, 0.3165], ["N", "2i", 0.2081, 0.644, 0.3135], ["N", "2i", 0.4055, 0.738, 0.7929], ["N", "2i", 0.4908, 0.8059, 0.1384]], "relaxed_in": "r²SCAN+rVV10", "starting_structure": "a measured one from the Crystallography Open Database"}, "ground_state": {"method": "r²SCAN+rVV10", "program": "dft", "energy_above_hull_meV_per_atom": 370, "magnetic_order": "none"}, "notes_on_the_results": {"notes": ["Every transition is moved up by 0.74 eV, which makes the least direct gap 3.12 eV, as in HSE06. The band gap in HSE06 is 3.07 eV, and without phonons nothing is absorbed between the two.", "The transition across r²SCAN+rVV10's least direct gap, at the zone-boundary point k = (0.5, 0, −0.5), is allowed: its Kane energy 2|p|²/m is 1.37 eV, as a mean over polarisations.", "Some polarisation reaches 1 per μm at 3.12 eV, but from 3.60 to 3.77 eV none does, and only at 4.04 eV do they all. The first polarisation lies at 47° from b and the last at 29° from b, 76° apart. In between, the strongest absorption falls back to 0.00 per μm, at 3.64 eV.", "Up to 10 eV, the mean ε₂, smoothed by 0.1 eV, has 6 peaks, of which the lowest in energy and the most prominent are 4.4 at 3.3 eV, 4.0 at 5.4 eV, 5.2 at 6.4 eV and 2.3 at 7.0 eV.", "The mean indices, the absorption, its onsets and the efficiency are from n and k averaged over the three principal polarisations, whose permittivities are the eigenvalues of the complex tensor. The electronic permittivity is the mean of those eigenvalues in the static limit, and so needn't be the mean index squared.", "Sunlight (AM1.5G) offers 1.5 mA/cm² above the band gap of 3.07 eV, of which a film 500 nm thick on a mirror, with no reflection at its front, absorbs 1.1. With only the radiative loss of a perfect absorber with that gap, a film's efficiency would be 2.7%.", "At photon energies where a polarisation has a negative ε₁ and an ε₂ under 0.05, it reflects light and hardly absorbs it, so its k counts as zero in the absorption, the onsets and the efficiency. That holds for a uniform film, and for these smeared lines, which have no far tails. Lines with tails could absorb much of that light, and so could a film of very fine grains, unless all three ε₁ are negative. Counting that k would raise the efficiency from 2.7 to 3.2%."]}, "run_times": {"this_property": ["HSE06 single point with band energies (74 atoms, 18 k-points, bands at 6 k-points): 77 s on 32 vCPUs (Intel Xeon).", "r²SCAN+rVV10 single point with independent-particle optics (74 atoms, 36 k-points, 299 bands, k·p interpolation between the k-points): 47 s on 16 vCPUs (AMD EPYC).", "r²SCAN+rVV10 single point with independent-particle optics (74 atoms, 36 k-points, 1 k-point for the optics, 95 empty bands): 43 s on 16 vCPUs (AMD EPYC).", "Together these used 65 vCPU-minutes."]}}